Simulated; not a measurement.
{"formula": "Ba7Ir12B12", "space_group": "R-3m", "property": "vacancy", "of": {"defect": "Ir vacancy", "site": ["Ir", "18h", 0.1266, 0.8734, 0.1378], "charge": 0}, "method": {"name": "r²SCAN supercell, relaxed in a fixed cell", "program": "dft", "known_error": "In 25 pure metals the vacancy's energy was 0.3 eV from the measured one on average and up to 1.1 eV off; no alloy or metallic compound was checked, and of magnetic compounds only two oxides, whose O vacancies were 0.3 and 0.9 eV too high."}, "notes": ["It is in a ferromagnetic supercell of 62 atoms that repeats every 10.5 Å.", "In the compound the chemical potential of Ir is at most its element's, and wherever it is lower, the vacancy costs less by as much.", "An element's sites are numbered in the order in which the structure lists them.", "The values leave out spin–orbit coupling.", "The remaining notes are on the crystal's structure and ground state.", "r²SCAN can give a metal moments that are too large, or that the real one lacks, and can choose the wrong order."], "caution": "The crystal's structure or ground state is in some doubt; see the notes after the results.", "values": {"formation_energy_with_its_atom_put_in_its_element_eV": 2.19, "the_same_with_no_atom_moved_eV": 3.2, "element_as": "fcc Ir (space group Fm-3m)", "change_of_net_moment_muB": 0.0}, "structure": {"cell": {"a": 15.334, "c": 8.385}, "sites": [["Ba", "3a", 0, 0, 0], ["Ba", "18h", 0.1014, 0.8986, 0.6909], ["Ir", "18g", 0.3305, 0, 0.5], ["Ir", "18h", 0.1266, 0.8734, 0.1378], ["B", "18f", 0.2272, 0, 0], ["B", "18f", 0.4404, 0, 0]], "relaxed_in": "r²SCAN", "starting_structure": "a measured one from the Crystallography Open Database"}, "ground_state": {"method": "r²SCAN", "program": "dft", "energy_above_hull_meV_per_atom": 0, "magnetic_order": "ferromagnetic", "kind_of_order_is_decided_in_this_method": false}, "notes_on_the_results": {"notes": ["Of the sites that DFT relaxed, the cheapest is Ir2.", "Relaxing moves the nearest atoms: 4 B by between 0.09 Å inwards and 0.25 Å outwards.", "A learned potential (PET-OMat) gave DFT its first guesses, and found no other low minimum by pushing the atoms around this vacancy. From the undistorted crystal, DFT reached the same energy. Also relaxed: Ir1, 0.63 eV higher (its largest move is B's 0.28 Å). That comparison is only on the relaxation's coarser k-points.", "The remaining notes are on the crystal's structure and ground state.", "The magnetic order is undecided, since no order with opposed spins was tried."]}, "run_times": {"this_property": ["The learned potential PET-OMat, relaxations of a supercell with a vacancy (61 atoms, 2 defect positions): 39 s on 16 vCPUs (AMD EPYC).", "r²SCAN relaxation in a fixed cell, 4 runs (3×3×3 k-mesh, spin-polarised): from 2.5 min (62 atoms, 5 steps) to 6.2 min (61 atoms, 8 steps) on 16 vCPUs (AMD EPYC), summing to 15 min.", "r²SCAN single point, 5 runs (spin-polarised): from 30 s (31 atoms, 54 k-points) to 7.3 min (61 atoms, 128 k-points) on 16 vCPUs (AMD EPYC), summing to 13 min.", "Together these used 7.6 vCPU-hours.", "Its runs, timed or not, include those on the perfect crystal, but not any shared ones behind its element's energy."]}}